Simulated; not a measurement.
{"material": "amorphous SiO₂/largely crystalline HfO₂ with an oxide layer of 75% Ge and 25% Sc", "family": "dipole layers between amorphous silica and largely crystalline hafnia", "design": {"dopant": "Ge", "codopant": "Sc", "share": 25}, "added_cations_1e14_per_cm2": {"Ge": 5.44, "Sc": 1.81}, "method": "Learned potentials made this structure. NEP89 quenched the two films, and PET-MAD relaxed them, and then, with every mass set to 25 u, melted the middle of the stack at 5000 K, held it at 3200 K for 4.5 ps, cooled it to 1400 K in 9 ps and then to 100 K, and relaxed it. r²SCAN at 500 eV (PAW, Γ point, dipole correction) then relaxed it for up to 12 steps, towards 0.12 eV/Å. Atoms tagged 0 stayed where the potentials put them, and those tagged 2 moved as one body. The undoped stacks' and crystalline oxides' values were calculated beforehand in the DFT code, with the same PAW files. A threshold shift is the vacuum step of a blank, which is the same stack with a layer of HfO₂, less this stack's.", "check_against_measurements": "This method missed its check: for six elements, differences between mean shifts were 0.32 V off, where 0.25 was allowed and predicting no change gives 0.44. That supports a large change's direction, and not its size. The other quantities are unchecked. No measured shift was compared for Ge. Measured with Sc alone, in other stacks: −0.05 V for a whole film of its oxide, with fixed charge taken out (Adachi et al., ECS Transactions 11(4), 157, 2007).", "limits": "There is no silicon channel, gate metal or fixed charge, and the layer was put at the interface by hand. The potentials have no explicit long-range electrostatics. PET-MAD's energies favour large dipoles more than r²SCAN's do, so it probably exaggerates differences between layers. The slab's free faces can set its gap. The melt's height is fixed by an assumed volume for each oxide, which the added thickness mostly repeats.", "note": "This is one small glass. Its step scatters from glass to glass by 0.6 to 1.2 V, depending on the layer, so only the mean of many is a prediction. A state's shares are as the DFT code divides it among the atoms, and another division would give other shares.", "zero_of_the_shifts": "The blank only adds HfO₂ to HfO₂, which should shift nothing, yet its vacuum step lies 0.26 ± 0.05 V from that of the stack with no layer, for an unknown cause. So the zero of these shifts is unsure by about that much, and those from the blank were mostly more negative than the measured ones. This layer's mean shift is negative from the blank and positive from the stack with no layer, so the calculation doesn't show which way it moves a threshold.", "threshold_shift_of_all_cells_V": {"mean": -0.176, "standard_error": 0.079, "cells": 125, "mean_from_the_stack_with_no_layer": 0.093}, "r2SCAN": {"vacuum_step_hafnia_less_silica_eV": -2.279, "slab_gap_eV": 3.401, "highest_filled_state_shares": {"O": 0.95, "Si": 0.04, "Hf": 0.0, "Ge": 0.0, "Sc": 0.02}, "lowest_empty_state_shares": {"O": 0.57, "Si": 0.02, "Hf": 0.13, "Ge": 0.26, "Sc": 0.02}, "threshold_shift_V": 1.545, "largest_force_left_eV_per_angstrom": 0.105, "dopants": {"Ge": {"effective_coordination_number": 3.95, "oxygen_bond_angstrom": 1.767, "share_of_its_oxygens_on_Si": 0.26, "share_of_its_oxygens_on_Hf": 0.47}, "Sc": {"effective_coordination_number": 4.63, "oxygen_bond_angstrom": 2.03, "share_of_its_oxygens_on_Si": 0.3, "share_of_its_oxygens_on_Hf": 0.6}}, "Si_O_Si_bridges": 44, "oxygens_on_one_Si": 8, "O_O_bonds": 0}, "structure_from_the_learned_potentials": {"cell_angstrom": [10.5, 10.5, 29.0], "elements": "O O Si O O O O O O O Si O O O Si Si O O Si Si O O Si Si O O Si O Si Si O Si Si Si Si Si O Si Si O Si O Si O O O O O Si O O O O O O Si O O O O O O O Si O O Si O O O O O O Hf Hf Hf O O O Hf O O O O O Hf O O O Hf Hf Hf O O O Hf O O O O O Hf O O O O O O O Hf O O O O Hf O Hf O O Hf Hf O O O Hf O O O O O Hf O Hf Hf Hf Hf O Hf O O O Hf O Hf O O O O O Ge O Sc Ge O Ge O O Ge O O O Ge O O Sc O Ge", "tags": "10100010110100101111011010000011100011111111101011110000100000100001011122112221211122111112122221211212212122121111121221112222222111121112222111111111111111111111111", "positions_angstrom": [[8.564, 8.654, 10.16], [10.096, 2.97, 6.114], [1.139, 9.979, 11.494], [10.276, 7.886, 8.237], [8.275, 9.634, 7.594], [0.673, 5.413, 7.355], [8.61, 5.41, 10.155], [6.567, 9.819, 5.449], [1.22, 6.321, 9.814], [0.821, 0.639, 12.631], [7.968, 6.648, 6.463], [3.872, 8.608, 13.812], [10.433, 0.871, 7.658], [6.603, 4.826, 8.455], [5.066, 7.571, 10.808], [10.237, 1.318, 6.104], [4.699, 3.32, 12.946], [6.695, 0.551, 14.082], [7.364, 0.964, 12.689], [1.672, 5.058, 10.775], [8.426, 7.992, 5.607], [3.265, 1.988, 11.115], [7.229, 2.925, 11.46], [3.906, 7.888, 8.013], [4.471, 6.502, 11.814], [9.047, 0.356, 5.479], [1.273, 0.52, 8.489], [5.052, 3.951, 6.633], [8.095, 9.594, 5.981], [8.754, 8.41, 8.545], [6.465, 4.292, 11.055], [4.062, 9.552, 12.493], [3.078, 2.688, 9.673], [2.573, 0.771, 5.949], [4.541, 2.48, 7.084], [5.128, 10.182, 6.114], [2.65, 9.469, 11.7], [1.403, 1.101, 14.097], [8.933, 8.831, 11.761], [8.488, 7.708, 12.906], [6.994, 5.4, 9.938], [5.319, 8.953, 11.671], [3.783, 2.056, 12.651], [2.792, 4.261, 9.862], [2.571, 2.154, 13.753], [2.347, 10.496, 7.385], [6.448, 1.468, 11.39], [4.578, 6.407, 7.864], [9.466, 4.02, 10.06], [0.333, 4.116, 10.871], [6.408, 6.87, 10.222], [8.539, 2.801, 10.532], [7.896, 7.128, 8.032], [5.435, 1.147, 6.796], [3.135, 2.264, 6.288], [9.962, 4.317, 7.076], [8.344, 10.267, 12.242], [4.354, 2.448, 8.69], [2.32, 7.533, 7.774], [6.473, 6.124, 6.106], [8.878, 5.3, 6.353], [1.109, 0.936, 5.268], [4.181, 8.202, 9.571], [0.96, 6.769, 8.249], [9.624, 3.639, 8.523], [4.681, 8.892, 6.999], [5.628, 5.337, 7.256], [1.814, 1.976, 8.973], [3.78, 10.468, 5.19], [0.049, 8.836, 11.835], [4.354, 0.561, 12.932], [0.975, 10.244, 9.88], [5.687, 5.727, 21.8], [6.942, 2.225, 23.381], [8.463, 4.003, 18.409], [6.056, 2.173, 19.718], [8.41, 5.729, 21.986], [5.687, 2.226, 21.799], [5.65, 0.476, 23.756], [0.654, 9.317, 19.673], [5.648, 7.482, 23.755], [1.845, 0.5, 20.124], [1.795, 4.194, 19.508], [4.883, 5.364, 15.083], [0.395, 3.978, 23.747], [9.526, 7.477, 22.274], [7.123, 8.886, 17.917], [7.033, 4.119, 19.847], [4.668, 2.191, 18.242], [3.292, 0.488, 18.68], [5.719, 9.301, 16.391], [6.944, 9.224, 23.381], [6.997, 5.275, 17.401], [3.162, 2.228, 21.995], [5.69, 9.222, 21.798], [9.524, 3.977, 22.273], [0.396, 0.477, 23.748], [7.091, 7.201, 19.686], [8.412, 9.226, 21.987], [4.526, 3.942, 20.137], [4.582, 0.488, 20.215], [4.274, 7.48, 22.285], [7.674, 5.541, 14.603], [8.091, 7.475, 23.804], [2.836, 3.977, 23.807], [4.524, 7.475, 20.094], [5.648, 3.98, 23.756], [3.708, 8.246, 16.339], [8.089, 3.977, 23.8], [1.686, 9.226, 23.381], [9.583, 5.743, 18.251], [0.394, 7.477, 23.748], [2.09, 9.386, 18.198], [9.769, 3.908, 20.1], [5.682, 5.648, 19.652], [4.171, 5.719, 18.208], [0.652, 2.251, 19.635], [0.438, 5.721, 21.791], [7.041, 0.268, 19.824], [1.688, 5.725, 23.38], [6.943, 5.727, 23.381], [9.76, 7.53, 20.097], [7.218, 0.38, 16.563], [10.214, 2.92, 17.685], [9.525, 0.478, 22.275], [3.159, 9.23, 21.995], [2.835, 0.478, 23.81], [3.16, 5.729, 21.994], [0.434, 2.225, 21.793], [8.091, 0.476, 23.802], [4.276, 0.478, 22.286], [9.837, 0.64, 19.904], [8.624, 7.53, 18.305], [6.01, 9.037, 19.755], [3.187, 7.599, 18.321], [4.276, 3.98, 22.284], [9.341, 7.324, 15.982], [3.321, 3.778, 18.228], [1.821, 7.463, 19.873], [0.436, 9.222, 21.793], [8.408, 2.226, 21.987], [1.688, 2.227, 23.379], [2.834, 7.477, 23.808], [0.6, 5.833, 19.644], [4.788, 0.541, 15.929], [2.197, 5.233, 12.274], [4.666, 9.289, 18.268], [1.426, 7.383, 14.883], [10.492, 4.836, 15.613], [6.406, 4.902, 15.68], [2.105, 2.022, 18.206], [3.999, 5.187, 13.144], [0.476, 6.466, 16.045], [7.66, 2.198, 18.399], [8.097, 7.235, 14.558], [6.791, 8.167, 15.203], [0.434, 1.957, 15.128], [6.266, 1.461, 15.528], [2.353, 3.898, 16.489], [6.629, 3.125, 15.809], [1.407, 6.571, 17.571], [2.619, 8.671, 15.013], [7.88, 2.532, 12.946], [9.735, 9.195, 18.182], [8.328, 0.282, 18.278], [1.84, 10.246, 14.943], [0.728, 3.32, 16.211]]}, "structure_after_r2SCAN": {"cell_angstrom": [10.5, 10.5, 29.0], "elements": "O O Si O O O O O O O Si O O O Si Si O O Si Si O O Si Si O O Si O Si Si O Si Si Si Si Si O Si Si O Si O Si O O O O O Si O O O O O O Si O O O O O O O Si O O Si O O O O O O Hf Hf Hf O O O Hf O O O O O Hf O O O Hf Hf Hf O O O Hf O O O O O Hf O O O O O O O Hf O O O O Hf O Hf O O Hf Hf O O O Hf O O O O O Hf O Hf Hf Hf Hf O Hf O O O Hf O Hf O O O O O Ge O Sc Ge O Ge O O Ge O O O Ge O O Sc O Ge", "tags": "10100010110100101111011010000011100011111111101011110000100000100001011122112221211122111112122221211212212122121111121221112222222111121112222111111111111111111111111", "positions_angstrom": [[8.47, 8.712, 10.116], [10.096, 2.97, 6.114], [1.05, 9.866, 11.396], [10.276, 7.886, 8.237], [8.275, 9.634, 7.594], [0.673, 5.413, 7.355], [8.57, 5.37, 10.188], [6.567, 9.819, 5.449], [1.159, 6.351, 9.826], [0.73, 0.648, 12.361], [7.968, 6.648, 6.463], [3.849, 8.764, 13.836], [10.433, 0.871, 7.658], [6.603, 4.826, 8.455], [5.039, 7.558, 10.777], [10.237, 1.318, 6.104], [4.626, 3.222, 13.075], [6.307, 0.517, 13.963], [7.169, 0.877, 12.652], [1.618, 5.051, 10.707], [8.426, 7.992, 5.607], [3.171, 2.182, 11.086], [7.187, 2.842, 11.425], [3.906, 7.888, 8.013], [4.357, 6.527, 11.759], [9.047, 0.356, 5.479], [1.273, 0.52, 8.489], [5.052, 3.951, 6.633], [8.095, 9.594, 5.981], [8.754, 8.41, 8.545], [6.414, 4.221, 11.044], [3.975, 9.527, 12.388], [3.04, 2.753, 9.601], [2.573, 0.771, 5.949], [4.541, 2.48, 7.084], [5.128, 10.182, 6.114], [2.518, 9.265, 11.719], [1.182, 1.061, 13.873], [8.808, 8.802, 11.707], [8.319, 7.56, 12.664], [6.961, 5.356, 9.954], [5.282, 8.932, 11.656], [3.63, 2.072, 12.612], [2.736, 4.332, 9.728], [2.396, 2.096, 13.681], [2.347, 10.496, 7.385], [6.402, 1.396, 11.273], [4.578, 6.407, 7.864], [9.436, 3.992, 10.056], [0.315, 4.081, 10.838], [6.381, 6.825, 10.255], [8.535, 2.768, 10.557], [7.896, 7.128, 8.032], [5.435, 1.147, 6.796], [3.135, 2.264, 6.288], [9.962, 4.317, 7.076], [8.196, 10.169, 12.345], [4.354, 2.448, 8.69], [2.32, 7.533, 7.774], [6.473, 6.124, 6.106], [8.878, 5.3, 6.353], [1.109, 0.936, 5.268], [4.185, 8.232, 9.557], [0.96, 6.769, 8.249], [9.624, 3.639, 8.523], [4.681, 8.892, 6.999], [5.628, 5.337, 7.256], [1.785, 1.976, 8.971], [3.78, 10.468, 5.19], [-0.077, 8.789, 11.799], [4.168, 0.562, 12.688], [0.985, 10.136, 9.801], [5.294, 5.746, 21.338], [6.548, 2.244, 22.919], [8.106, 3.998, 18.034], [5.682, 2.17, 19.278], [8.017, 5.748, 21.524], [5.294, 2.245, 21.337], [5.256, 0.496, 23.294], [0.281, 9.336, 19.211], [5.255, 7.501, 23.294], [1.472, 0.527, 19.616], [1.413, 4.185, 19.093], [4.506, 5.445, 14.956], [0.002, 3.997, 23.286], [9.133, 7.497, 21.812], [6.734, 8.818, 17.453], [6.66, 4.108, 19.454], [4.34, 2.26, 17.771], [2.954, 0.502, 18.15], [5.284, 9.281, 15.895], [6.551, 9.243, 22.919], [6.627, 5.364, 17.123], [2.769, 2.248, 21.534], [5.297, 9.242, 21.336], [9.131, 3.997, 21.811], [0.002, 0.496, 23.286], [6.728, 7.208, 19.295], [8.018, 9.246, 21.526], [4.15, 3.95, 19.693], [4.175, 0.548, 19.736], [3.881, 7.5, 21.824], [7.301, 5.479, 14.32], [7.698, 7.495, 23.342], [2.443, 3.997, 23.346], [4.155, 7.491, 19.661], [5.255, 3.999, 23.294], [3.322, 8.099, 16.044], [7.696, 3.997, 23.338], [1.294, 9.246, 22.919], [9.213, 5.727, 17.823], [0.001, 7.497, 23.286], [1.731, 9.376, 17.767], [9.394, 3.922, 19.67], [5.348, 5.647, 19.2], [3.806, 5.721, 17.806], [0.3, 2.249, 19.176], [0.045, 5.741, 21.33], [6.656, 0.246, 19.414], [1.295, 5.744, 22.918], [6.55, 5.747, 22.919], [9.379, 7.535, 19.643], [6.593, 0.43, 16.376], [9.857, 2.932, 17.267], [9.132, 0.498, 21.813], [2.766, 9.249, 21.533], [2.442, 0.497, 23.348], [2.767, 5.748, 21.532], [0.041, 2.245, 21.332], [7.698, 0.495, 23.341], [3.883, 0.498, 21.825], [9.459, 0.642, 19.477], [8.246, 7.519, 17.863], [5.647, 9.018, 19.29], [2.821, 7.584, 17.971], [3.883, 3.999, 21.822], [9.056, 7.287, 15.622], [2.953, 3.808, 17.809], [1.428, 7.474, 19.483], [0.044, 9.242, 21.331], [8.015, 2.246, 21.525], [1.296, 2.246, 22.918], [2.441, 7.497, 23.347], [0.222, 5.839, 19.203], [4.227, 0.58, 15.632], [2.128, 5.174, 12.214], [4.309, 9.309, 17.823], [1.145, 7.312, 14.454], [10.13, 4.815, 15.164], [6.047, 4.923, 15.44], [1.758, 2.053, 17.731], [3.899, 5.136, 13.018], [0.179, 6.412, 15.632], [7.353, 2.189, 18.058], [7.8, 7.156, 14.274], [6.508, 8.129, 14.856], [0.13, 1.903, 14.806], [5.707, 1.532, 15.311], [1.972, 3.983, 16.075], [6.249, 3.156, 15.602], [1.037, 6.555, 17.184], [2.31, 8.598, 14.709], [7.73, 2.416, 12.941], [9.351, 9.202, 17.742], [7.938, 0.266, 17.88], [1.507, 10.155, 14.682], [0.378, 3.328, 15.81]]}, "run_times": ["melt and quench of 2 cells with the learned potential PET-MAD, 64 runs (167 atoms): 2,068 to 11,118 s each on 4 vCPUs (AMD EPYC, Intel Xeon).", "r²SCAN relaxation, 128 runs (167 atoms): 99 to 1,210 s each on 16 vCPUs (AMD EPYC, Intel Xeon).", "HSE06 single point, 4 runs (167 atoms): 429 to 736 s each on 16 vCPUs (AMD EPYC)."]}